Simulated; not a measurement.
{"formula": "Sr5MgAg2", "space_group": "I4/mcm", "property": "optical response and colour of a metal", "method": {"name": "r²SCAN", "program": "dft", "known_error": "In our tests on 21 metals, its reflectance near 633 nm missed the measured one by 4 percentage points in the median, but by 19 to 28 in copper, TiN and AuAl₂, and in an earlier test by 38 in VN."}, "notes": ["The spectrum is that of independent particles, without local fields or spin–orbit coupling. The free electrons' damping isn't calculated, but taken as 0.1 eV. The transitions between bands are smeared by 0.1 eV, and their lifetimes, which would smooth peaks and dips, are left out.", "A reflectance is a flat surface's at normal incidence, and the colour is that of its mirror reflection in daylight. They and ε are means over polarisations. The film is free-standing and has that mean ε, and the sunlight is AM1.5G. The sphere is far smaller than the wavelength, and a value for a range is a mean over photon energy.", "r²SCAN puts the filled d bands of Ag too high, so any transitions from them begin too low, in a true metal by some tenths of an eV.", "The lowest plasmon is taken as the first energy at which ε₁ rises through zero with an ε₂ under 2, or under 5 if that zero is sharp. The strongest peak of energy loss can lie far higher."], "values": {"unscreened_plasma_energy_of_free_electrons_eV": 2.72, "least_unscreened_plasma_energy_over_polarisations_eV": 2.34, "polarisation_of_plasmon_and_onset": "across c", "lowest_plasmon_eV": 4.51, "interband_onset_eV": null, "width_of_clear_window_above_plasmon_eV": 0.0, "reflectance_percent": {"450 nm": 63, "550 nm": 73, "633 nm": 74, "650 nm": 73}, "permittivity_at_633_nm": {"ε1": -10, "ε2": 6.8}, "interband_ε2": {"0.5 eV": 74, "0.75 eV": 51, "1 eV": 29, "1.25 eV": 18, "1.5 eV": 14, "2 eV": 6.1, "3 eV": 2.5, "5 eV": 2.0}, "plasmonic_quality_−ε1/ε2_at_633_nm": 1.5, "colour_CIELAB": {"L*": 88, "a*": 0, "b*": 8, "C*": 8}, "sunlight_absorbed_by_an_opaque_piece_percent": 29, "daylight_through_a_10_nm_film_percent": 56, "width_of_hyperbolic_range_eV": 0.0, "absorption_of_a_small_sphere_in_water_um2_per_um3": {"400 to 700 nm": 61, "700 to 1350 nm": 5.6}, "mean_interband_ε2_from_800_to_2500_nm": 34}, "structure": {"cell": {"a": 8.728, "c": 16.123}, "sites": [["Sr", "4c", 0, 0, 0], ["Sr", "16l", 0.1668, 0.6668, 0.1387], ["Mg", "4a", 0, 0, 0.25], ["Ag", "8h", 0.3798, 0.8798, 0]], "relaxed_in": "r²SCAN", "starting_structure": "a calculated one from the Alexandria database"}, "ground_state": {"method": "r²SCAN", "program": "dft", "energy_above_hull_meV_per_atom": 0, "magnetic_order": "none"}, "notes_on_the_results": {"notes": ["The free electrons' plasma energy is 2.72 eV (2.9 across c and 2.3 along c). The plasmon is given for light polarised across c, where the crystal conducts best. With the transitions between bands, the lowest plasmon lies at 4.51 eV, where that polarisation's ε₁ rises through zero and ε₂, with the free electrons' part, is 1.7. By axis, the lowest plasmons are: 4.51 eV across c and 4.27 eV along c.", "Up to 8 eV, the mean ε₂ of the transitions between bands has a local peak of 2.9 at 5.6 eV. For light polarised across c, the ε₂ of the transitions between bands is already over 1 at 0.3 eV, the lowest energy that is looked at, so no onset is given. It is over 1 at the plasmon, so no clear window, in which it would stay under 1, opens there.", "Between 0.5 and 5 eV, a small sphere of it in water absorbs with its most prominent peak at 3.44 eV, where its cross-section for each volume is 145 μm² per μm³ and ε is −2.5 + 1.9i. The sphere's plasmon needs ε₁ near −3.5 and a small ε₂.", "From 4.27 eV to 4.51 eV, ε₁ is negative for one polarisation and positive for another, and that is the widest of several such stretches. But to count as hyperbolic it has to be larger in size than ε₂ in both, and no such range is 0.05 eV wide. Within that stretch it comes nearest at 4.39 eV, where ε is −0.18 + 1.6i across c and 0.20 + 1.8i along c."]}, "run_times": {"this_property": ["r²SCAN single point with independent-particle optics (16 atoms, 5×5×5 k-mesh, 312 bands, k·p interpolation between the k-points): 2.8 min on 4 vCPUs (AMD EPYC)."]}}